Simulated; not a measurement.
{"formula": "La8RuAl2", "space_group": "C2/m", "property": "plasma frequency and Fermi velocity", "method": {"name": "r²SCAN", "program": "The DFT code and BoltzTraP2 26.3.1", "known_error": "In our tests on 28 metals, its plasma frequencies missed the measured ones by 13% in the median and were mostly too high, most of all in the magnets Fe and FeSn, at 1.7 and 2.6 times the measured."}, "notes": ["BoltzTraP2 interpolated the bands from 1334 irreducible k-points. The sums over the Fermi surface are at 300 K, without spin–orbit coupling. The plasma frequency is Drude's, unscreened. All electrons are taken to have one mean free path λ, which isn't calculated. Correlations that make electrons heavier are left out."], "values": {"plasma_frequency_eV": 2.29, "rms_fermi_velocity_1e5_m_per_s": 2.76, "resistivity_times_mean_free_path_1e-16_ohm_m2": 27.7, "lowest_plasma_frequency_eV": 2.0, "highest_plasma_frequency_eV": 2.68, "resistivity_times_mean_free_path_along_best_axis_1e-16_ohm_m2": 21.2, "resistivity_times_mean_free_path_along_worst_axis_1e-16_ohm_m2": 33.4}, "structure": {"cell": {"a": 18.664, "b": 5.504, "c": 6.978, "beta": 111.14}, "sites": [["La", "4i", 0.0929, 0, 0.4027], ["La", "4i", 0.15, 0, 0.9225], ["La", "4i", 0.2888, 0, 0.7482], ["La", "4i", 0.4954, 0, 0.2174], ["Ru", "2a", 0, 0, 0], ["Al", "4i", 0.3237, 0, 0.3116]], "relaxed_in": "r²SCAN", "starting_structure": "a calculated one from the Alexandria database"}, "ground_state": {"method": "r²SCAN", "program": "dft", "energy_above_hull_meV_per_atom": 39, "magnetic_order": "none"}, "notes_on_the_results": {"notes": ["The plasma frequency is 2.68 eV at 33° from [101], 2.13 at 18° from [10−1] and 2.00 along b, with a root mean square of 2.29. On their own k-mesh, these sums have 0.80 states per eV and atom at the Fermi level.", "The resistivity times λ is 21.2 × 10⁻¹⁶ Ω m² at 28° from [101], 32.1 at 23° from [10−1] and 33.4 along b, with a harmonic mean of 27.7."]}, "run_times": {"this_property": ["r²SCAN single point with band energies, 7 runs (11 atoms, 144 k-points): from 13 s (bands at 70 k-points) to 79 s (bands at 1,334 k-points) on 16 vCPUs (AMD EPYC), summing to 4.4 min.", "BoltzTraP2, band interpolation and Boltzmann transport, 4 runs (11 atoms, 8 bands): from 2 s (70 irreducible k-points) to 7 s (1,334 irreducible k-points) on 4 vCPUs (AMD EPYC), summing to 15 s.", "Together these used 72 vCPU-minutes."]}}